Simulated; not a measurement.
{"material": "amorphous Hf₀.₉Si₀.₁O₁.₄₅N₀.₃₆ on Si", "family": "amorphous insulators on silicon, germanium and other cubic channels", "design": {"channel": "Si", "host": "Hf", "guest": "Si", "share": 0.1, "nitrogen": 0.2}, "what": "one cell of amorphous Hf₀.₉Si₀.₁O₁.₄₅N₀.₃₆", "formula": "Hf34N14O55Si4", "method": "Quenched from the melt with the learned potential PET-MAD, which also gave the vibrations, and relaxed with its cell in r²SCAN (our DFT code). The gap with vibrations is from one snapshot, so its difference from the gap at rest is noisy. A gap is at Γ. It passes over one filled level for every 20 anions, and up to as many empty ones that are spread over fewer than ten atoms. The optical permittivity is from r²SCAN in VASP.", "check_against_measurements": {"summary": "This method failed its check, against internal photoemission from one group on 12 channels and photoemission from seven groups on silicon. Between channels, a change in the insulator's conduction edge over the channel's valence edge was 0.68 eV off (root mean square), where 0.5 was allowed and predicting no change gives 0.70. A change of insulator was 0.69 eV off for electrons, against 0.64, and 0.87 for holes, against 0.92. Without silica, both were about twice as far off as predicting no change. Against internal photoemission, the conduction edges of insulators other than silica lay 0.5 eV too low on silicon, on average, and 0.5 eV too high on germanium. Barriers for holes were 0.7 eV too high on average, and Al₂O₃'s and HfO₂'s on silicon 0.9 to 2.3 eV too high. Nine of the alloy channels weren't compared, SiGe among them. The channel's gap, which the barrier for electrons subtracts, is unchecked, as are the density, the permittivity and the bonds.", "properties": {}}, "caveats": ["By our own rule, a cell is partly crystallised if its cations' strongest Bragg peak is over half a perfect crystal's. Glassy ones have 0.15 to 0.4 of it, and some lie between.", "The hybrid's gaps of these glasses can miss those of real films by about 2 eV either way. Silica's is 9.9 eV against a measured 8.9 (Afanas'ev and Stesmans, 2000)."], "quench_ps": 14.1, "partly_crystallised": false, "density_g_cm3": 8.394, "optical_permittivity_zz": 4.34, "gap_ev": {"r2scan": 3.505, "hse06": 4.376, "dielectric_dependent_pbe0": 4.964, "dielectric_dependent_pbe0_with_vibrations": 4.854}, "cations": {"Hf": {"anions_around": 6.206, "median_bond_angstrom": 2.129}, "Si": {"anions_around": 4.25, "median_bond_angstrom": 1.65}}, "largest_force_left_ev_angstrom": 0.041, "structure_from_learned_potential": {"lattice_angstrom": [[11.303, 0.0, 0.0], [0.0, 11.303, 0.0], [0.0, 0.0, 11.303]], "sites_fractional": [["Hf", 0.705, 0.5378, 0.9456], ["Hf", 0.058, 0.3735, 0.4056], ["Hf", 0.7554, 0.8265, 0.0421], ["O", 0.328, 0.8646, 0.6513], ["O", 0.6187, 0.7503, 0.3194], ["Hf", 0.669, 0.577, 0.2164], ["O", 0.489, 0.1178, 0.8185], ["Hf", 0.4102, 0.5633, 0.7788], ["N", 0.4414, 0.0696, 0.3739], ["O", 0.1721, 0.9515, 0.8035], ["O", 0.8309, 0.454, 0.8524], ["Si", 0.4726, 0.7559, 0.3046], ["O", 0.361, 0.5396, 0.6025], ["Si", 0.3434, 0.1741, 0.028], ["N", 0.0068, 0.4485, 0.2444], ["O", 0.1905, 0.0337, 0.4878], ["O", 0.3177, 0.291, 0.4799], ["O", 0.991, 0.5062, 0.5197], ["O", 0.8132, 0.6971, 0.9133], ["Hf", 0.5644, 0.0019, 0.26], ["O", 0.46, 0.2612, 0.0123], ["Hf", 0.7874, 0.8287, 0.3439], ["N", 0.4165, 0.353, 0.2464], ["N", 0.9417, 0.0125, 0.3298], ["O", 0.556, 0.0998, 0.1216], ["Si", 0.9154, 0.7403, 0.8213], ["Hf", 0.9609, 0.6859, 0.515], ["Hf", 0.7926, 0.0951, 0.0957], ["O", 0.9858, 0.305, 0.7576], ["Hf", 0.3343, 0.209, 0.3189], ["Hf", 0.4058, 0.4648, 0.393], ["O", 0.5702, 0.4605, 0.0689], ["O", 0.4503, 0.6107, 0.2865], ["N", 0.722, 0.1762, 0.2463], ["O", 0.9153, 0.8942, 0.0367], ["O", 0.3242, 0.1181, 0.1617], ["Hf", 0.178, 0.797, 0.7055], ["O", 0.8195, 0.412, 0.6155], ["O", 0.0409, 0.6601, 0.0752], ["Hf", 0.7994, 0.1216, 0.3938], ["Hf", 0.1154, 0.3538, 0.1275], ["O", 0.8818, 0.3116, 0.3822], ["O", 0.8769, 0.0658, 0.5689], ["O", 0.3398, 0.4211, 0.8502], ["Hf", 0.3623, 0.9967, 0.7924], ["Hf", 0.9464, 0.6166, 0.2058], ["O", 0.6948, 0.9774, 0.4067], ["Hf", 0.0288, 0.9666, 0.923], ["O", 0.3932, 0.5988, 0.97], ["N", 0.4523, 0.8557, 0.1852], ["Hf", 0.3577, 0.9664, 0.4947], ["O", 0.8863, 0.8775, 0.7832], ["O", 0.2725, 0.6782, 0.7993], ["O", 0.045, 0.8423, 0.5758], ["O", 0.1479, 0.6492, 0.5935], ["Hf", 0.8047, 0.9185, 0.628], ["Hf", 0.8427, 0.3491, 0.2037], ["O", 0.4044, 0.8081, 0.4178], ["O", 0.2202, 0.5002, 0.0855], ["O", 0.6698, 0.3956, 0.2715], ["N", 0.2642, 0.7918, 0.0303], ["O", 0.7696, 0.2054, 0.7717], ["O", 0.9253, 0.1055, 0.9177], ["Hf", 0.5898, 0.2772, 0.1451], ["O", 0.7996, 0.725, 0.1912], ["Hf", 0.8768, 0.2829, 0.9139], ["Hf", 0.1779, 0.6429, 0.9692], ["N", 0.985, 0.7493, 0.3477], ["O", 0.0931, 0.5215, 0.8406], ["O", 0.6556, 0.9697, 0.695], ["O", 0.5795, 0.5624, 0.8199], ["O", 0.1178, 0.0218, 0.0651], ["Hf", 0.8693, 0.2373, 0.6275], ["O", 0.0289, 0.3545, 0.974], ["Hf", 0.1685, 0.3464, 0.8471], ["Hf", 0.2156, 0.1932, 0.5901], ["O", 0.5558, 0.4522, 0.4772], ["Hf", 0.0658, 0.9099, 0.405], ["N", 0.2434, 0.2819, 0.01], ["Hf", 0.7246, 0.4152, 0.4603], ["O", 0.6208, 0.6927, 0.0493], ["N", 0.7341, 0.2607, 0.0271], ["N", 0.149, 0.2463, 0.2854], ["O", 0.7285, 0.9357, 0.1859], ["Hf", 0.972, 0.4798, 0.7105], ["O", 0.1641, 0.4168, 0.6526], ["O", 0.9163, 0.6535, 0.7071], ["Hf", 0.0608, 0.1004, 0.2175], ["O", 0.7034, 0.9834, 0.9643], ["O", 0.2184, 0.4912, 0.4316], ["O", 0.7828, 0.5617, 0.3644], ["N", 0.805, 0.7811, 0.5182], ["Si", 0.2195, 0.5257, 0.574], ["O", 0.7225, 0.2346, 0.5133], ["N", 0.9459, 0.2089, 0.1368], ["Hf", 0.277, 0.9372, 0.1259], ["O", 0.0449, 0.2425, 0.536], ["O", 0.2082, 0.1982, 0.7626], ["Hf", 0.4459, 0.7651, 0.0089], ["O", 0.4614, 0.865, 0.8703], ["O", 0.0534, 0.7624, 0.8618], ["N", 0.805, 0.5128, 0.1129], ["Hf", 0.6511, 0.081, 0.8255], ["O", 0.3627, 0.0846, 0.628], ["O", 0.3297, 0.0445, 0.9667], ["Hf", 0.3822, 0.4284, 0.0402], ["O", 0.1804, 0.9408, 0.2748]]}, "structure_after_r2scan": {"lattice_angstrom": [[11.147, 0.008, -0.147], [0.008, 11.343, 0.029], [-0.147, 0.029, 11.355]], "sites_fractional": [["Hf", 0.7084, 0.5425, 0.9448], ["Hf", 0.0577, 0.3752, 0.4054], ["Hf", 0.7455, 0.8279, 0.0388], ["O", 0.3227, 0.8711, 0.656], ["O", 0.6273, 0.746, 0.3121], ["Hf", 0.6715, 0.5795, 0.215], ["O", 0.4894, 0.1228, 0.8258], ["Hf", 0.4064, 0.5618, 0.7821], ["N", 0.4535, 0.0733, 0.3879], ["O", 0.1712, 0.9529, 0.8109], ["O", 0.8295, 0.4538, 0.8506], ["Si", 0.4801, 0.7605, 0.3035], ["O", 0.3629, 0.5403, 0.6064], ["Si", 0.3602, 0.1701, 0.0536], ["N", 0.0119, 0.4498, 0.2411], ["O", 0.1976, 0.043, 0.4775], ["O", 0.3286, 0.2948, 0.4787], ["O", 0.9849, 0.5028, 0.5206], ["O", 0.8033, 0.7043, 0.9054], ["Hf", 0.5697, 0.015, 0.2679], ["O", 0.4676, 0.2697, 0.0078], ["Hf", 0.8012, 0.8326, 0.3325], ["N", 0.417, 0.3616, 0.2439], ["N", 0.9481, 0.0018, 0.3289], ["O", 0.4841, 0.1294, 0.1542], ["Si", 0.8964, 0.7491, 0.8049], ["Hf", 0.9587, 0.6818, 0.5137], ["Hf", 0.8143, 0.0862, 0.0937], ["O", 0.9872, 0.3023, 0.7586], ["Hf", 0.3475, 0.2113, 0.3213], ["Hf", 0.4049, 0.4714, 0.3892], ["O", 0.5749, 0.4651, 0.071], ["O", 0.4459, 0.6181, 0.2863], ["N", 0.7055, 0.1524, 0.2379], ["O", 0.9041, 0.9037, 0.0357], ["O", 0.2774, 0.1156, 0.1789], ["Hf", 0.1747, 0.7992, 0.7094], ["O", 0.8184, 0.4028, 0.6169], ["O", 0.0407, 0.6661, 0.0691], ["Hf", 0.8164, 0.1276, 0.3817], ["Hf", 0.1252, 0.3522, 0.1331], ["O", 0.8811, 0.3119, 0.3705], ["O", 0.8748, 0.0614, 0.5646], ["O", 0.3375, 0.4201, 0.8533], ["Hf", 0.3547, 0.0072, 0.7994], ["Hf", 0.9535, 0.6197, 0.202], ["O", 0.7053, 0.9783, 0.4102], ["Hf", 0.0312, 0.9637, 0.9295], ["O", 0.391, 0.6, 0.9716], ["N", 0.456, 0.8586, 0.1834], ["Hf", 0.365, 0.9689, 0.5013], ["O", 0.8512, 0.8767, 0.756], ["O", 0.2696, 0.6792, 0.8029], ["O", 0.0535, 0.8361, 0.5731], ["O", 0.1421, 0.639, 0.607], ["Hf", 0.7701, 0.9237, 0.5951], ["Hf", 0.8509, 0.3547, 0.1919], ["O", 0.4232, 0.8163, 0.4201], ["O", 0.2204, 0.5002, 0.0841], ["O", 0.6803, 0.3921, 0.2651], ["N", 0.2606, 0.7915, 0.028], ["O", 0.7673, 0.1931, 0.7693], ["O", 0.9271, 0.1068, 0.9285], ["Hf", 0.5942, 0.2805, 0.1435], ["O", 0.8048, 0.7276, 0.1839], ["Hf", 0.871, 0.282, 0.905], ["Hf", 0.1776, 0.639, 0.9684], ["N", 0.988, 0.7447, 0.3474], ["O", 0.095, 0.5116, 0.8425], ["O", 0.6217, 0.9679, 0.6737], ["O", 0.5774, 0.563, 0.8211], ["O", 0.1124, 0.0089, 0.0736], ["Hf", 0.8704, 0.2288, 0.6272], ["O", 0.0245, 0.3412, 0.984], ["Hf", 0.1715, 0.3362, 0.8559], ["Hf", 0.2214, 0.2016, 0.5895], ["O", 0.5622, 0.4565, 0.4648], ["Hf", 0.0745, 0.9003, 0.406], ["N", 0.2526, 0.2777, 0.0206], ["Hf", 0.7325, 0.4142, 0.4547], ["O", 0.6176, 0.6931, 0.0479], ["N", 0.748, 0.2625, 0.0368], ["N", 0.157, 0.2583, 0.2991], ["O", 0.7236, 0.9345, 0.1818], ["Hf", 0.9703, 0.4785, 0.7101], ["O", 0.1708, 0.4054, 0.6481], ["O", 0.9071, 0.6497, 0.703], ["Hf", 0.0863, 0.0991, 0.2313], ["O", 0.6937, 0.9899, 0.9655], ["O", 0.216, 0.4963, 0.4336], ["O", 0.7898, 0.5595, 0.36], ["N", 0.8047, 0.7785, 0.5051], ["Si", 0.2199, 0.5218, 0.5769], ["O", 0.7303, 0.2317, 0.5014], ["N", 0.9541, 0.1959, 0.1623], ["Hf", 0.2805, 0.9303, 0.1314], ["O", 0.0412, 0.2395, 0.5345], ["O", 0.2132, 0.1937, 0.7651], ["Hf", 0.4424, 0.7673, 0.0061], ["O", 0.4602, 0.8716, 0.8715], ["O", 0.0354, 0.7744, 0.8524], ["N", 0.809, 0.5196, 0.1097], ["Hf", 0.6453, 0.0669, 0.8125], ["O", 0.3631, 0.0896, 0.6323], ["O", 0.339, 0.0452, 0.9839], ["Hf", 0.3867, 0.4302, 0.0423], ["O", 0.192, 0.9194, 0.282]]}, "run_times": ["r²SCAN and HSE06 on the channel's crystal in our DFT code (8 atoms): 26 s on 16 vCPUs (Intel Xeon).", "melt, quench and vibrations of the glass with PET-MAD, 6 runs (107 atoms): 871 to 2,624 s each on 4 vCPUs (AMD EPYC, Intel Xeon).", "r²SCAN relaxation of the glass in our DFT code, 6 runs (107 atoms): 244 to 1,054 s each on 16 vCPUs (AMD EPYC, Intel Xeon).", "levels of the glass in our DFT code, once with HSE06 and twice with dielectric-dependent PBE0, 6 runs (107 atoms): 476 to 722 s each on 16 vCPUs (AMD EPYC, Intel Xeon).", "melt and quench of the insulator on the channel with PET-MAD, 10 runs (218 atoms): 851 to 2,001 s each on 16 vCPUs (AMD EPYC, Intel Xeon).", "r²SCAN relaxation of the stack in our DFT code, 10 runs (218 atoms): 180 to 528 s each on 16 vCPUs (AMD EPYC, Intel Xeon)."]}